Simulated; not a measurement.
{"formula": "Ca2Sc2Bi2S", "space_group": "I4/mmm", "property": "magnetic moments under pressure", "method": {"name": "r²SCAN+rVV10, from cells of slightly less and more volume with the shape and atoms relaxed, at 0 K", "program": "dft", "known_error": "In our tests of r²SCAN on three strongly magnetic metals, the net moment's fall with pressure was within 12% of the measured one in two of them, but three times too small in YFe₂, and in 29 crystals whose d ln m/d ln V was 1 or more, another meta-GGA found no magnetic order in half, and typically differed by a factor of two in the rest."}, "notes": ["The values leave out spin–orbit coupling."], "caution": "Some of these results are doubtful; see the notes after them.", "values": {"log_moment_slope_with_log_volume": null, "hydrostatic_bulk_modulus_GPa": 52.2}, "structure": {"cell": {"a": 4.837, "c": 16.301}, "sites": [["Ca", "4e", 0, 0, 0.1708], ["Sc", "4c", 0, 0.5, 0], ["Bi", "4e", 0, 0, 0.3684], ["S", "2a", 0, 0, 0]], "relaxed_in": "r²SCAN+rVV10", "starting_structure": "a calculated one from the Alexandria database"}, "ground_state": {"method": "r²SCAN+rVV10", "program": "dft", "energy_above_hull_meV_per_atom": 90, "magnetic_order": "ferromagnetic", "kind_of_order_is_decided_in_this_method": false}, "notes_on_the_results": {"notes": ["With 2% less and more volume (steps of 0.02 in ln V), and the shape and atoms relaxed, in the same magnetic order, the pressure changes by +1.11 and −0.98 GPa, which is a bulk modulus of 52.2 GPa. Each 1% of volume changes a by 0.31% and c by 0.38%.", "The integral of the spin density's size, which is 0.17 μB per atom, changes by −8.21% when squeezed and by +19.36% when stretched. Those make no single slope, as where the spin state changes. The squeezed side alone gives a d ln m/d ln V of 4.11 and the stretched side 9.68, and neither counts as a result.", "The remaining notes are on the crystal's structure and ground state.", "The magnetic order is undecided, since the lowest states are too close to rank with confidence. DFT often gives a metal weak moments that the real one lacks, so this one's may not be real."]}, "run_times": {"this_property": ["r²SCAN+rVV10 relaxation in a fixed cell, 5 runs (7 atoms, 512 k-points, spin-polarised): from 18 s (1 step) to 62 s (4 steps) on 16 vCPUs (Intel Xeon), summing to 2.8 min."]}}